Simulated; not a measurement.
{"formula": "BaTiO3", "space_group": "P4mm", "property": "each d shell's own U and V, and the gap and moments with them", "method": {"name": "linear response for U and V in r²SCAN, starting from the crystal as relaxed in r²SCAN", "program": "dft", "settings": {"element": "Ti"}, "run_in": "r²SCAN+U+V", "as_run": ["The DFT code calculated U and V by linear response in r²SCAN, without spin and with no atom moved, and repeated that until they were self-consistent."], "by_quantity": ["band gap: r²SCAN with its own U and V"], "in_general": "U, the repulsion within a d shell, and V, that with the ligands' p shells, come from their occupations' response to shifted levels, self-consistently in r²SCAN, on the ground state's structure and magnetic order. A U belongs to its functional and orbitals, here the 2+ ions'. Gaps missed measured ones by 0.4 eV on average in chlorides, bromides and chalcogenides, and 1 in oxides. MnF₂'s is over 3 eV too narrow. The DFT code calculates the states, their responses and each U and V. Our own scripts take means, gaps and orbitals' shares from its outputs, and the middle of any V that it gives only as a range.", "caveats": ["U and V are calculated, but the orbitals on which they act were chosen here partly for giving gaps nearer to some measured ones, perhaps including this crystal's."]}, "notes": ["The DFT code calculated U and V by linear response in r²SCAN, without spin and with no atom moved, and repeated that until they were self-consistent."], "structure": {"cell": {"a": 3.972, "c": 4.113}, "sites": [["Ba", "1a", 0, 0, 0], ["Ti", "1b", 0.5, 0.5, 0.4819], ["O", "1b", 0.5, 0.5, 0.0391], ["O", "2c", 0.5, 0, 0.5221]], "relaxed_in": "r²SCAN", "starting_structure": "a measured one from the Crystallography Open Database"}, "values": {"mean_U_by_linear_response_in_r²SCAN_in_eV": 6.09, "mean_V_to_the_ligands_by_linear_response_in_r²SCAN_in_eV": 1.55, "band_gap_by_r²SCAN+U+V_in_eV": 3.65, "band_gap_by_r²SCAN+U_with_its_own_U_and_no_V_in_eV": 3.19, "largest_moment_of_an_atom_by_r²SCAN+U+V_in_μB": 0}, "notes_on_the_results": {"notes": ["U: Ti 6.09 eV. V: Ti–O 1.64 eV at 1.82 Å and 1.50 eV at 1.99 Å. The Ti–O bonds of 2.29 Å take the V of those of 1.82 Å, here and in the mean, since they join the same two atoms of the cell.", "Raising the d levels of one Ti atom drives electrons out of its shell at 0.322 per eV with the potential held, and at 0.120 once the other electrons have responded. U is roughly the difference of those two rates' reciprocals.", "Occupations of the natural d orbitals, out of 1: Ti, 1.94 electrons, 0.26 × 2, 0.15 × 2, 0.13 of each spin.", "Band gap: U and V give 3.65 eV, the same U alone gives 3.19 eV, and plain r²SCAN gives 2.21 eV.", "Within 0.3 eV of the k-mesh's band edges, the valence band is 99% O p, and the conduction band 97% Ti d. Here d is counted on the 2+ ions' orbitals."]}, "run_times": {"this_calculation": ["r²SCAN+U+V self-consistent Hubbard parameters by DFPT with ground states and bands (5 atoms, 24 k-points, 8-point q-mesh): 50 s on 4 vCPUs (AMD EPYC)."]}}